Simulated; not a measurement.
{"formula": "ZnIn2S4", "space_group": "P-3m1", "property": "spin–orbit splittings at the band edges", "method": {"name": "r²SCAN with spin–orbit coupling", "program": "dft", "known_error": "In our tests on 11 semiconductors with no atom heavier than tellurium, r²SCAN's split-off energies were typically 5% under the measured ones (in Carrier and Wei, arXiv:cond-mat/0403409), while its gaps are usually too narrow, and its spin splittings have had only one test against measurement (Sakano et al., arXiv:1205.3005)."}, "notes": ["The bands, and so the gap, were made self-consistent with spin–orbit coupling, with no atom moved.", "The crystal has an inversion, which with time reversal keeps every level twofold, so no band's spins are split.", "The remaining notes are on the crystal's structure and ground state.", "A real form can lie above another if it is made at high pressure or temperature. DFT can also misrank two forms, as r²SCAN puts rutile above anatase, and hcp Co above bcc."], "caution": "The crystal's structure or ground state is in some doubt; see the notes after the results.", "structure": {"cell": {"a": 3.883, "c": 24.776}, "sites": [["Zn", "2d", "1/3", "2/3", 0.0421], ["In", "2c", 0, 0, 0.2316], ["In", "2d", "1/3", "2/3", 0.6068], ["S", "2d", "1/3", "2/3", 0.1835], ["S", "2d", "1/3", "2/3", 0.4388], ["S", "2d", "1/3", "2/3", 0.703], ["S", "2d", "1/3", "2/3", 0.9384]], "relaxed_in": "r²SCAN+rVV10", "starting_structure": "a measured one from the Crystallography Open Database"}, "values": {"r²SCAN_gap_without_the_coupling_eV": 0.53, "r²SCAN_gap_with_the_coupling_eV": 0.54, "valence_top_at": "Γ", "conduction_bottom_at": "Γ", "valence_spin_splitting_meV": 0, "valence_spin_splitting_coefficient_α_eV_Å": 0, "conduction_spin_splitting_meV": 0, "conduction_spin_splitting_coefficient_α_eV_Å": 0}, "measured": ["Measured on ZnIn2S4 (hexagonal, P63mc): band gap 2.4 eV (powder, UV-vis diffuse reflectance).", "Measured on ZnIn2S4 (phase not stated): band gap 2.3 eV."], "ground_state": {"method": "r²SCAN+rVV10", "program": "dft", "energy_above_hull_meV_per_atom": 83, "magnetic_order": "none"}, "notes_on_the_results": {"notes": ["Without the coupling, neither edge is a threefold level that lies clear of the other bands, so no split-off energy is given.", "The remaining notes are on the crystal's structure and ground state.", "The crystal's relaxation moved far from the starting structure.", "The crystal lies 83 meV per atom above another structure of this formula, one from the Materials Project in space group Fd-3m.", "At its size, the gap in r²SCAN+rVV10 is typically 20 to 40% too narrow, by our tests, and can be under half the real one."]}, "run_times": {"this_property": ["r²SCAN single point, 2 runs (14 atoms): 8 s (36 k-points) and 13 s (144 k-points) on 4 vCPUs (AMD EPYC).", "r²SCAN single point with band energies (14 atoms, 144 k-points, bands at 72 k-points): 10 s on 16 vCPUs (AMD EPYC).", "r²SCAN single point with band energies (14 atoms, 144 k-points, bands at 18 k-points): 16 s on 4 vCPUs (AMD EPYC).", "r²SCAN+SOC single point with band energies (14 atoms, 98 k-points, with a search for the band edges over many further k-points): 14 s on 16 vCPUs (AMD EPYC).", "Together these used 8.9 vCPU-minutes."]}}